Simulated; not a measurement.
{"formula": "NiRu2Al3", "space_group": "Cmmm", "property": "optical response and colour of a metal", "method": {"name": "r²SCAN", "program": "dft", "known_error": "In our tests on 21 metals, its reflectance near 633 nm missed the measured one by 4 percentage points in the median, but by 19 to 28 in copper, TiN and AuAl₂, and in an earlier test by 38 in VN."}, "notes": ["The spectrum is that of independent particles, without local fields or spin–orbit coupling. The free electrons' damping isn't calculated, but taken as 0.1 eV. The transitions between bands are smeared by 0.1 eV, and their lifetimes, which would smooth peaks and dips, are left out.", "A reflectance is a flat surface's at normal incidence, and the colour is that of its mirror reflection in daylight. They and ε are means over polarisations. The film is free-standing and has that mean ε, and the sunlight is AM1.5G. The sphere is far smaller than the wavelength, and a value for a range is a mean over photon energy.", "The lowest plasmon is taken as the first energy at which ε₁ rises through zero with an ε₂ under 2, or under 5 if that zero is sharp. The strongest peak of energy loss can lie far higher. Over 8 eV ε₁ often grazes zero, so the plasmon can be many eV wide, and another zero could have counted. Its energy hasn't been tested against measurement."], "structure": {"cell": {"a": 4.105, "b": 12.364, "c": 3.023}, "sites": [["Ni", "2a", 0, 0, 0], ["Ru", "4i", 0, 0.3393, 0], ["Al", "2c", 0.5, 0, 0.5], ["Al", "4j", 0, 0.1682, 0.5]], "relaxed_in": "r²SCAN", "starting_structure": "a calculated one from the Alexandria database"}, "values": {"unscreened_plasma_energy_of_free_electrons_eV": 5.0, "least_unscreened_plasma_energy_over_polarisations_eV": 4.15, "polarisation_of_plasmon_and_onset": "along a", "lowest_plasmon_eV": 21.12, "interband_onset_eV": null, "reflectance_percent": {"450 nm": 47, "550 nm": 44, "633 nm": 50, "650 nm": 51}, "permittivity_at_633_nm": {"ε1": -1.1, "ε2": 14}, "interband_ε2": {"0.5 eV": 30, "0.75 eV": 24, "1 eV": 19, "1.25 eV": 16, "1.5 eV": 18, "2 eV": 14, "3 eV": 11, "5 eV": 5.2}, "plasmonic_quality_−ε1/ε2_at_633_nm": 0.08, "colour_CIELAB": {"L*": 73, "a*": 4, "b*": -1, "C*": 4}, "sunlight_absorbed_by_an_opaque_piece_percent": 45, "daylight_through_a_10_nm_film_percent": 33, "width_of_hyperbolic_range_eV": 0.0, "absorption_of_a_small_sphere_in_water_um2_per_um3": {"400 to 700 nm": 18, "700 to 1350 nm": 7.4}, "mean_interband_ε2_from_800_to_2500_nm": 21}, "ground_state": {"method": "r²SCAN", "program": "dft", "energy_above_hull_meV_per_atom": 0, "magnetic_order": "none"}, "notes_on_the_results": {"notes": ["The DFT code found the electrons' ground state again for the spectrum, with its own PAW datasets, at the structure that an earlier build had relaxed. The spectrum's ε₁ includes, at each photon energy, the part from the empty bands above those that are summed, and from the atoms' cores where their datasets allow that.", "The free electrons' plasma energy is 5.00 eV (5.6 along a, 5.1 along b and 4.1 along c). The plasmon is given for light polarised along a, where the crystal conducts best. That polarisation's ε₁ first rises through zero at 1.49 eV, but with an ε₂ of 13 that is too damped to count as a plasmon. The lowest zero that is sharp, or has little loss, is the plasmon at 21.12 eV.", "For light polarised along a, the ε₂ of the transitions between bands is already over 1 at 0.3 eV, the lowest energy that is looked at, so no onset is given. A clear window, in which it stays under 1 just above the plasmon, is looked for only where the plasmon lies under 5 eV.", "At 633 nm, depending on the polarisation, it reflects 49% along a, 47% along b and 54% along c, a contrast of 6 points by the unrounded values.", "Between 0.5 and 5 eV, a small sphere of it in water absorbs with its most prominent peak at 4.52 eV, where its cross-section for each volume is 46 μm² per μm³ and ε is 1.4 + 6.1i for the polarisation that absorbs most. The sphere's plasmon needs ε₁ near −3.5 and a small ε₂.", "From 2.64 eV to 3.89 eV, ε₁ is negative for one polarisation and positive for another, and that is the widest of several such stretches. But to count as hyperbolic it has to be larger in size than ε₂ in both, and no such range is 0.05 eV wide. Within that stretch it comes nearest at 3.40 eV, where ε is 1.3 + 7.9i along a, 1.4 + 9.3i along b and −1.4 + 9.2i along c."]}, "run_times": {"this_property": ["r²SCAN single point with independent-particle optics (6 atoms, 756 k-points, 41 empty bands, k·p interpolation between 378 of the k-points): 35 s on 16 vCPUs (Intel Xeon)."]}}